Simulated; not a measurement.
{"formula": "Bi10O12(SeO4)3", "space_group": "C2", "property": "point defect", "of": {"defect": "Bi vacancy", "site": ["Bi", "4c", 0.2412, 0.4961, 0.8152]}, "method": {"name": "HSE06 supercell at one k-point, with the atoms held where r²SCAN left them after a search in PBEsol, and corrected for its size", "program": "VASP 6.6.1, with our DFT code for the band gap and the permittivities, and pydefect 0.10.1 for the correction"}, "notes": ["Each charge's spin was chosen at a k-point that splits degenerate levels, and in PBEsol unless another came close there, so a higher one may be the true one. Only the nearest neighbours are listed, so longer bonds may be left out.", "In such a compound of Bi, HSE06's gap may be too wide as well as too narrow, and the levels' depths err with it.", "The remaining notes are on the crystal's structure and ground state.", "With spin–orbit coupling a gap in r²SCAN is usually too narrow, so it needn't be nearer the real one than the gap without."], "caution": "Some of these results are doubtful; see the notes after them.", "values": {"host_band_gap_eV": 3.91, "stable_charges": [1, -3], "transition_levels": [{"charges": "+1/-3", "above_valence_band_eV": 1.66, "below_conduction_band_eV": 2.25}]}, "structure": {"cell": {"a": 23.791, "b": 5.706, "c": 8.502, "beta": 97}, "sites": [["Bi", "4c", 0.0347, 0, 0.3156], ["Bi", "4c", 0.077, 0.4985, 0.5877], ["Bi", "4c", 0.1463, 0.4959, 0.2398], ["Bi", "4c", 0.1933, 0.9236, 0.5443], ["Bi", "4c", 0.2412, 0.4961, 0.8152], ["Se", "2a", 0, 0.4875, 0], ["Se", "4c", 0.1304, 0.9728, 0.9177], ["O", "2b", 0, 0.2064, 0.5], ["O", "2b", 0, 0.7231, 0.5], ["O", "4c", 0.0201, 0.3278, 0.8553], ["O", "4c", 0.0526, 0.6543, 0.079], ["O", "4c", 0.0798, 0.9031, 0.7759], ["O", "4c", 0.1007, 0.274, 0.3942], ["O", "4c", 0.1077, 0.7578, 0.4154], ["O", "4c", 0.1127, 0.0972, 0.0794], ["O", "4c", 0.1686, 0.7366, 0.9735], ["O", "4c", 0.1739, 0.1518, 0.8371], ["O", "4c", 0.1771, 0.5726, 0.6336], ["O", "4c", 0.2207, 0.7593, 0.3395], ["O", "4c", 0.2235, 0.2758, 0.3129]], "relaxed_in": "r²SCAN", "starting_structure": "a guess, made by putting other elements into another crystal's structure, and relaxing or resizing it with learned potentials"}, "ground_state": {"method": "r²SCAN", "program": "our DFT code", "energy_above_hull_meV_per_atom": 0, "magnetic_order": "none"}, "notes_on_the_results": {"notes": ["Charges from +1 to −3 were calculated, in a supercell of 74 atoms whose images lie 10.2 Å apart. There, at one mean-value k-point, away from Γ, VASP relaxed 44 defect structures with PBEsol, and then, with r²SCAN, the best at each charge that the defect held. A relaxation stops, often at its first step in the second functional, once it is predicted to gain under 4 meV more in the first or 8 meV in the second, and that gain is counted. One that runs out of steps may have up to 50 meV left. The size correction (after Kumagai and Oba) uses a static permittivity of 20 to 44 by axis. Of three sites it is on the one that is lowest at a charge of −3, by 0.59 and 0.97 eV in PBEsol. Its other charges were started only there, and on another site its levels may differ. Of the five sites that Bi has, only three were calculated.", "VASP then ran HSE06 on six of the defect's structures and on the perfect cell, with the atoms held. Those are the states that were stable in r²SCAN or might become so, and the hybrid hasn't tested any other charge. The valence-band top is the perfect cell's highest level, moved by r²SCAN's step from its k-point to the true top, and the gap of 3.9 eV is HSE06's by our DFT code. These values leave out spin–orbit coupling, which narrows the ground state's gap by 0.28 eV.", "As the Fermi level rises through the gap, the defect's charge goes from +1 to −3. (+1/−3) lies 1.66 eV above the valence-band top and 2.25 eV below the conduction-band bottom. It takes more than one electron at once (negative U), and there the charge 0 lies 0.20 eV higher, −1 lies 0.41 eV higher and −2 lies 0.63 eV higher.", "Counting from the valence-band top, the study from r²SCAN's energies, in the same gap, has (+1/−3) at 1.59 eV.", "At a charge of −3, one O atom nearby moves 1.0 Å, and then has 2 Bi at 2.13 to 2.24 Å and 1 O at 2.55 Å, while 2 other O atoms move 0.5 to 0.8 Å. At a charge of +1, with two unpaired electrons and 97% of the atoms' spin on two O, one O atom nearby moves 1.3 Å towards the site, and then has 1 O at 1.23 Å, while one other O atom moves 1.0 Å towards the site.", "At a charge of +1, HSE06 leaves a force of 1.2 eV/Å, net of any in the perfect cell, on an atom, so that state might gain up to some tenths of an eV by relaxing.", "At a charge of −1 at least one starting structure didn't settle, or rearranged the whole cell, and is left out. At a charge of −1 or above, the vacancy's holes can bond the anions around it in many ways. So further starting structures brought those anions together, or moved one towards the empty site. The most promising new structures, if any, were also relaxed in r²SCAN, and count where it finds them clearly lower. A still lower one isn't ruled out.", "The remaining notes are on the crystal's structure and ground state.", "The ground state's band edges weren't searched for again with spin–orbit coupling, so its gap with that may be too wide.", "Without spin–orbit coupling, a wide gap in r²SCAN of an oxide of Bi is typically within about 10% of the measured edge of absorption."], "on_the_method": {"known_error": "This sort of defect wasn't checked systematically, but donors' levels deeper than 0.1 eV were 0.3 eV from measured ones on average, and anion vacancies' 0.5 eV."}}, "run_times": {"this_property": ["Our DFT code, r²SCAN single point, 2 runs (37 atoms): 15 s (25 k-points) and 37 s (80 k-points) on 16 vCPUs (AMD EPYC).", "Our DFT code, HSE06 single point with band energies (37 atoms, 15 k-points, bands at 6 k-points): 19 min on 16 vCPUs (Intel Xeon).", "Our DFT code, r²SCAN single point with band energies (37 atoms, 36 k-points, bands at 4 k-points): 30 s on 16 vCPUs (Intel Xeon).", "Our DFT code, r²SCAN DFPT Γ-point phonons, permittivity and Born charges with their ground state (37 atoms, 25 k-points, further k-points of its own for the field's response): 4.6 min on 16 vCPUs (AMD EPYC).", "Our DFT code, r²SCAN DFPT Γ-point phonons with their ground state (37 atoms, 80 k-points): 14 min on 16 vCPUs (AMD EPYC).", "pydefect, finite-size charge corrections, 59 runs: 2 to 7 s each on 4 vCPUs, summing to 2.7 min.", "Its runs, timed or not, include those on the perfect crystal, and the semilocal search for the defect's structures."]}}